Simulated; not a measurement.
{"formula": "La2Co2Ga2C", "space_group": "C2/m", "property": "surface energy and work function", "of": {"face": "(0 0 1)", "termination": "La, with Ga at 0.24 Å beneath it as cut"}, "method": {"name": "r²SCAN on a slab", "program": "dft", "known_error": "In our r²SCAN tests on four faces of Fe and Ni, work functions were 0.25 to 1.0 eV too low, and Fe's mean surface energy matched measurement; other magnets' are untested."}, "notes": ["The slab was started in the crystal's magnetic order, and no other was tried at the face.", "The surface stress is rough: in our test on one face of a metal, it went from 0.8 to 1.9 N/m with the mesh and the thickness.", "The moments are sizes, for each element's outermost atoms, however deep those lie. Each is within a sphere whose radius is about 0.4 of its atom's shortest bond, so a change in that bond at the face changes the value by that alone.", "The cut breaks 17.1 La–Ga (3.35 to 3.36 Å), 12.8 La–La (3.85 to 4.04 Å) and 8.5 La–Co (3.47 Å) bonds per nm², for the two new faces together.", "The slab is bare and stoichiometric. A learned potential (PET-OMat) chose its cut and starting positions, from which r²SCAN relaxed it. A reconstruction may have been missed, and no other thickness was tried.", "The remaining notes are on the crystal's structure and ground state.", "r²SCAN puts the magnetic metals Cr, Fe and Co too low in energy beside many of their compounds, so one that has been made can seem unstable, most of all where that element is among its competing phases.", "r²SCAN can give a metal moments that are too large, or that the real one lacks, and can choose the wrong order."], "caution": "The crystal's structure or ground state is in some doubt; see the notes after the results.", "values": {"surface_energy_J_per_m2": 0.85, "work_function_eV": 2.62, "tensile_surface_stress_averaged_over_directions_N_per_m": 1.0, "outer_atoms_move_out_from_slab_middle_A": {"La": -0.06}, "moment_within_spheres_of_topmost_atoms_μB": {"Co": 0.93}, "their_moment_within_spheres_in_the_crystal_μB": {"Co": 0.86}}, "structure": {"cell": {"a": 11.292, "b": 4.154, "c": 7.258, "beta": 129.52}, "sites": [["La", "4i", 0.4478, 0, 0.7062], ["Co", "4i", 0.1854, 0, 0.0859], ["Ga", "4i", 0.1817, 0, 0.7494], ["C", "2a", 0, 0, 0]], "relaxed_in": "r²SCAN", "starting_structure": "a calculated one from the Alexandria database", "slab": {"atoms": 28, "thickness_A": 11.2, "surface_cell": {"a": 5.99, "b": 8.31, "gamma": 70.4}}}, "ground_state": {"method": "r²SCAN", "program": "dft", "energy_above_hull_meV_per_atom": 14, "magnetic_order": "antiferromagnetic"}, "notes_on_the_results": {"notes": ["The remaining notes are on the crystal's structure and ground state.", "In its magnetic order, a distortion strains the crystal by up to 0.8% and shifts atoms by up to 0.03 Å, which is averaged out in the structure that is given."]}, "run_times": {"this_property": ["The learned potential PET-OMat, first guess at the structure, which DFT may not use (14 atoms): 10 s on 4 vCPUs (Intel Xeon).", "The learned potential PET-OMat, screening and relaxations of candidate slabs, 3 runs (at most 96 atoms): from 71 s (1 face) to 2.9 min (15 faces) on 16 vCPUs, summing to 5.9 min.", "r²SCAN relaxation in a fixed cell, 4 runs (spin-polarised, cell with vacuum): from 44 s (28 atoms, 30 k-points, 5 steps) to 3.5 min (42 atoms, 25 k-points, 8 steps) on 16 vCPUs, summing to 8.5 min.", "r²SCAN single point, 7 runs (spin-polarised): from 90 s (14 atoms, 756 k-points) to 2.9 min (42 atoms, 49 k-points, cell with vacuum) on 16 vCPUs, summing to 16 min.", "Together these used 8.1 vCPU-hours.", "These runs were for 4 cuts of its faces together."]}}